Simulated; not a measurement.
{"formula": "Na3GaB4O9", "space_group": "P2_1/m", "property": "surface energy and band edges", "of": {"face": "(0 0 1)", "termination": "GaO, with 2 O at 0.13 Å beneath it as cut"}, "method": {"name": "r²SCAN on a slab, with HSE06 for the band edges that are marked so", "program": "dft", "known_error": "In our tests on ten faces, ionisation energies were on average 0.4 eV off in HSE06 and 0.8 in r²SCAN, and up to 1.1 and 1.7 too low (MgO), and seven faces' affinities 0.3 and 0.4 eV off on average, and up to 0.9 and 1.2; the surface energy is untested."}, "notes": ["The band edges are the crystal's own, and leave out the face's states in the gap.", "The cut breaks 7.4 Na–O (2.37 Å) and 3.7 Ga–O (1.83 Å) bonds per nm², for the two new faces together.", "The slab is bare and stoichiometric. A learned potential (PET-OMat) chose its cut and starting positions, from which r²SCAN relaxed it, with its middle held. A reconstruction may have been missed.", "The remaining notes are on the crystal's structure and ground state.", "The gap in r²SCAN is typically 20 to 30% too narrow, by our tests."], "structure": {"cell": {"a": 6.216, "b": 8.688, "c": 6.794, "beta": 99.28}, "sites": [["Na", "2e", 0.0767, 0.25, 0.0045], ["Na", "4f", 0.2477, 0.5332, 0.3231], ["Ga", "2e", 0.2925, 0.25, 0.6343], ["B", "2e", 0.484, 0.25, 0.2798], ["B", "2e", 0.6229, 0.25, 0.9719], ["B", "4f", 0.2541, 0.5446, 0.7804], ["O", "2e", 0.2824, 0.25, 0.3635], ["O", "2e", 0.4335, 0.25, 0.0656], ["O", "2e", 0.576, 0.25, 0.7586], ["O", "4f", 0.137, 0.0867, 0.72], ["O", "4f", 0.2346, 0.6106, 0.9602], ["O", "4f", 0.3839, 0.6081, 0.6553]], "relaxed_in": "r²SCAN", "starting_structure": "a measured one from the Crystallography Open Database", "slab": {"atoms": 102, "thickness_A": 20.1, "surface_cell": {"a": 6.22, "b": 8.69, "gamma": 90.0}}}, "values": {"surface_energy_J_per_m2": 1.03, "ionisation_energy_eV": 6.85, "electron_affinity_eV": 1.67, "ionisation_energy_hse06_eV": 7.67, "electron_affinity_hse06_eV": 1.3, "gap_at_face_eV": 3.16, "filled_surface_states_above_valence_top_eV": 1.63, "empty_surface_states_below_conduction_bottom_eV": 0.38, "tensile_surface_stress_averaged_over_directions_N_per_m": -0.8, "outer_atoms_move_out_from_slab_middle_A": {"Ga": -0.68, "O": -0.3}}, "ground_state": {"method": "r²SCAN", "program": "dft", "energy_above_hull_meV_per_atom": 0, "magnetic_order": "none"}, "run_times": {"this_property": ["The learned potential PET-OMat, first guess at the structure, which DFT may not use (34 atoms): 16 s on 4 vCPUs (AMD EPYC).", "The learned potential PET-OMat, screening and relaxations of candidate slabs, 4 runs: from 4.3 min (at most 128 atoms, 1 face) to 15 min (at most 128 atoms, 11 faces) on 16 vCPUs (AMD EPYC), summing to 34 min.", "r²SCAN relaxation in a fixed cell, 6 runs (6 k-points, cell with vacuum): from 27 s (68 atoms, 5 steps) to 3.1 min (170 atoms, 10 steps) on 16 vCPUs (Intel Xeon), summing to 6.7 min.", "r²SCAN single point, 9 runs: from 9 s (34 atoms, 48 k-points) to 67 s (170 atoms, 6 k-points, cell with vacuum) on 16 vCPUs (Intel Xeon), summing to 4.8 min.", "r²SCAN single point, 3 runs: from 32 s (68 atoms, 4 k-points, cell with vacuum) to 51 s (34 atoms, 42 k-points) on 4 vCPUs (Intel Xeon), summing to 2.0 min.", "r²SCAN single point with band energies, 3 runs (cell with vacuum): from 54 s (102 atoms, 12 k-points, bands at 16 k-points) to 2.8 min (170 atoms, 6 k-points, bands at 17 k-points) on 16 vCPUs (Intel Xeon), summing to 4.7 min.", "r²SCAN single point with band energies, 2 runs (34 atoms, bands at 1 k-point): 21 s (24 k-points) and 27 s (20 k-points) on 4 vCPUs (Intel Xeon).", "HSE06 single point, 4 runs: from 23 s (34 atoms, 20 k-points) to 2.3 min (102 atoms, 2 k-points, cell with vacuum) on 16 vCPUs (Intel Xeon), summing to 4.8 min.", "Together these used 15 vCPU-hours.", "These runs were for 3 cuts of its faces together."]}}